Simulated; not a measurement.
{"formula": "Rb5KI6", "space_group": "C2/m", "property": "band gap", "method": {"name": "HSE06, without phonons or spin–orbit coupling, but for the values that name the coupling", "program": "dft"}, "notes": ["The change that spin–orbit coupling makes to the gap is from HSE06 made self-consistent with it."], "values": {"band_gap_eV": 4.93, "gap_type": "direct", "valence_top_at": "Γ", "conduction_bottom_at": "Γ", "least_direct_gap_eV": 4.93, "band_gap_with_spin_orbit_eV": 4.59, "least_direct_gap_with_spin_orbit_eV": 4.59}, "structure": {"cell": {"a": 8.884, "b": 15.39, "c": 8.885, "beta": 109.5}, "sites": [["Rb", "2a", 0, 0, 0], ["Rb", "4g", 0, 0.3313, 0], ["Rb", "4h", 0, 0.1662, 0.5], ["K", "2d", 0, 0.5, 0.5], ["I", "4i", 0.2561, 0, 0.7469], ["I", "8j", 0.2451, 0.3367, 0.7456]], "relaxed_in": "r²SCAN+rVV10", "starting_structure": "a calculated one from the Alexandria database"}, "ground_state": {"method": "r²SCAN+rVV10", "program": "dft", "energy_above_hull_meV_per_atom": 1, "band_gap_eV": 4.44, "band_gap_with_spin_orbit_eV": 4.13, "magnetic_order": "none"}, "notes_on_the_results": {"on_the_method": {"known_error": "In our tests on ten ionic halides to which it gave 4 to 6 eV, HSE06 was 1.1 to 2.6 eV narrower than the measured band gap."}}, "run_times": {"this_property": ["HSE06 single point with band energies (12 atoms, 12 k-points, bands at 3 k-points): 24 s on 16 vCPUs (Intel Xeon).", "HSE06 single point (12 atoms, 8 k-points): 18 s on 16 vCPUs (Intel Xeon).", "HSE06+SOC single point (12 atoms, 8 k-points): 2.1 min on 16 vCPUs (Intel Xeon).", "Together these used 45 vCPU-minutes."]}}